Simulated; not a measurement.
{"formula": "InSnMoO6", "space_group": "P4_2nm", "property": "infrared spectrum", "method": {"name": "r²SCAN+U (U = 2.7 eV on Mo), from the harmonic vibrations at Γ and the Born charges, with those charges from Berry phases, and with the electronic permittivity in HSE06", "program": "dft", "known_error": "In our tests of r²SCAN on 200 measured infrared and Raman lines of 41 crystals, half of the frequencies were within 1.6% and nine in ten within 7%, soft ones worst, but no intensity was compared with a measurement; none of those tests was on a magnet."}, "notes": ["In our tests HSE06's electronic permittivity was 5% below the measured one in MnO, and 7 to 25% below PBEsol+U's in four oxides.", "By symmetry, the optical modes are 3B1 + 9B2, seen in Raman spectra alone; 8A1 + 14E, seen in both Raman and infrared spectra; and 3A2, seen in neither.", "Only a few kinds of bond are examined in naming a mode's motion, so it may also stretch others.", "The lines are at their harmonic, transverse frequencies. Stability away from Γ wasn't calculated. Intensities are areas, averaged over directions and for a mole of the formula as it's written. A relative one has the largest as 100, and is null where symmetry forbids the line. Brackets give the direction of the field that is absorbed. Only the main shares of the kinetic energy are given.", "The values leave out spin–orbit coupling.", "The remaining notes are on the crystal's structure and ground state.", "The gap in r²SCAN+U may be too narrow, but a U on Mo or W can also open a gap in a crystal that is really a metal.", "r²SCAN+U can choose the wrong magnetic order, or give one to a crystal that really has none.", "A U can give moments to a compound with one d electron that really has none, as it does the metal SrVO₃, and VO₂, whose ions really pair."], "values": {"infrared_active_lines": 22, "strongest_line_cm-1": 385, "its_intensity_km_per_mol": 3377, "total_intensity_km_per_mol": 11411, "highest_polar_longitudinal_frequency_cm-1": 770, "lines": [{"frequency_cm-1": 98, "symmetry": "E (⊥ c)", "relative_intensity": 0, "raman_active": true, "kinetic_energy": "In 72%, Sn 20%"}, {"frequency_cm-1": 106, "symmetry": "E (⊥ c)", "relative_intensity": 5, "raman_active": true, "kinetic_energy": "Sn 47%, Mo 39%"}, {"frequency_cm-1": 129, "symmetry": "B1", "relative_intensity": null, "raman_active": true, "kinetic_energy": "O 100%"}, {"frequency_cm-1": 132, "symmetry": "B2", "relative_intensity": null, "raman_active": true, "kinetic_energy": "In 45%, Sn 31%, Mo 18%"}, {"frequency_cm-1": 166, "symmetry": "E (⊥ c)", "relative_intensity": 54, "raman_active": true, "kinetic_energy": "O 71%, In 20%"}, {"frequency_cm-1": 198, "symmetry": "E (⊥ c)", "relative_intensity": 5, "raman_active": true, "kinetic_energy": "Sn 41%, In 40%, O 18%"}, {"frequency_cm-1": 203, "symmetry": "A2", "relative_intensity": null, "raman_active": false, "kinetic_energy": "O 100%"}, {"frequency_cm-1": 224, "symmetry": "B2", "relative_intensity": null, "raman_active": true, "kinetic_energy": "Sn 44%, In 44%"}, {"frequency_cm-1": 226, "symmetry": "A2", "relative_intensity": null, "raman_active": false, "kinetic_energy": "O 100%"}, {"frequency_cm-1": 230, "symmetry": "A1 (∥ c)", "relative_intensity": 0, "raman_active": true, "kinetic_energy": "In 64%, Sn 31%"}, {"frequency_cm-1": 253, "symmetry": "B2", "relative_intensity": null, "raman_active": true, "kinetic_energy": "Mo 60%, O 23%"}, {"frequency_cm-1": 262, "symmetry": "E (⊥ c)", "relative_intensity": 13, "raman_active": true, "kinetic_energy": "Mo 61%, O 20%"}, {"frequency_cm-1": 276, "symmetry": "E (⊥ c)", "relative_intensity": 0, "raman_active": true, "kinetic_energy": "O 75%, Sn 17%"}, {"frequency_cm-1": 278, "symmetry": "E (⊥ c)", "relative_intensity": 29, "raman_active": true, "kinetic_energy": "O 77%"}, {"frequency_cm-1": 298, "symmetry": "A1 (∥ c)", "relative_intensity": 3, "raman_active": true, "kinetic_energy": "Mo 50%, Sn 36%"}, {"frequency_cm-1": 302, "symmetry": "E (⊥ c)", "relative_intensity": 3, "raman_active": true, "kinetic_energy": "Mo 43%, O 25%, Sn 18%"}, {"frequency_cm-1": 313, "symmetry": "B1", "relative_intensity": null, "raman_active": true, "kinetic_energy": "O 100%"}, {"frequency_cm-1": 375, "symmetry": "B1", "relative_intensity": null, "raman_active": true, "kinetic_energy": "O 100%"}, {"frequency_cm-1": 385, "symmetry": "A1 (∥ c)", "relative_intensity": 100, "raman_active": true, "kinetic_energy": "O 71%, Mo 24%", "motion": "stretches Mo–O"}, {"frequency_cm-1": 398, "symmetry": "A2", "relative_intensity": null, "raman_active": false, "kinetic_energy": "O 100%"}, {"frequency_cm-1": 436, "symmetry": "E (⊥ c)", "relative_intensity": 5, "raman_active": true, "kinetic_energy": "O 99%"}, {"frequency_cm-1": 456, "symmetry": "E (⊥ c)", "relative_intensity": 6, "raman_active": true, "kinetic_energy": "O 98%"}, {"frequency_cm-1": 472, "symmetry": "E (⊥ c)", "relative_intensity": 21, "raman_active": true, "kinetic_energy": "O 96%"}, {"frequency_cm-1": 482, "symmetry": "B2", "relative_intensity": null, "raman_active": true, "kinetic_energy": "O 93%"}, {"frequency_cm-1": 489, "symmetry": "A1 (∥ c)", "relative_intensity": 4, "raman_active": true, "kinetic_energy": "O 100%"}, {"frequency_cm-1": 500, "symmetry": "E (⊥ c)", "relative_intensity": 25, "raman_active": true, "kinetic_energy": "O 96%", "motion": "stretches Sn–O"}, {"frequency_cm-1": 562, "symmetry": "A1 (∥ c)", "relative_intensity": 0, "raman_active": true, "kinetic_energy": "O 99%", "motion": "stretches Sn–O"}, {"frequency_cm-1": 571, "symmetry": "A1 (∥ c)", "relative_intensity": 1, "raman_active": true, "kinetic_energy": "O 99%", "motion": "stretches Mo–O"}, {"frequency_cm-1": 575, "symmetry": "B2", "relative_intensity": null, "raman_active": true, "kinetic_energy": "O 99%", "motion": "stretches Mo–O and Sn–O"}, {"frequency_cm-1": 591, "symmetry": "B2", "relative_intensity": null, "raman_active": true, "kinetic_energy": "O 90%"}, {"frequency_cm-1": 592, "symmetry": "E (⊥ c)", "relative_intensity": 59, "raman_active": true, "kinetic_energy": "O 92%", "motion": "stretches Sn–O and Mo–O"}, {"frequency_cm-1": 611, "symmetry": "E (⊥ c)", "relative_intensity": 2, "raman_active": true, "kinetic_energy": "O 97%", "motion": "stretches Mo–O and Sn–O"}, {"frequency_cm-1": 631, "symmetry": "B2", "relative_intensity": null, "raman_active": true, "kinetic_energy": "O 90%", "motion": "stretches Sn–O"}, {"frequency_cm-1": 690, "symmetry": "A1 (∥ c)", "relative_intensity": 2, "raman_active": true, "kinetic_energy": "O 100%", "motion": "stretches Sn–O"}, {"frequency_cm-1": 690, "symmetry": "B2", "relative_intensity": null, "raman_active": true, "kinetic_energy": "O 88%", "motion": "stretches Mo–O"}, {"frequency_cm-1": 767, "symmetry": "A1 (∥ c)", "relative_intensity": 0, "raman_active": true, "kinetic_energy": "O 100%", "motion": "stretches Mo–O"}, {"frequency_cm-1": 789, "symmetry": "B2", "relative_intensity": null, "raman_active": true, "kinetic_energy": "O 100%", "motion": "stretches Mo–O and Sn–O"}]}, "structure": {"cell": {"a": 4.729, "c": 9.691}, "sites": [["In", "2a", 0, 0, 0], ["Sn", "2a", 0, 0, 0.3337], ["Mo", "2a", 0, 0, 0.666], ["O", "4c", 0.1852, 0.1852, 0.5061], ["O", "4c", 0.1961, 0.1961, 0.8237], ["O", "4c", 0.2116, 0.2116, 0.1742]], "relaxed_in": "r²SCAN+U (U = 2.7 eV on Mo)", "starting_structure": "a calculated one from the Alexandria database"}, "ground_state": {"method": "r²SCAN+U", "program": "dft", "energy_above_hull_meV_per_atom": 18, "magnetic_order": "antiferromagnetic"}, "notes_on_the_results": {"notes": ["The Born charges, as means over directions and each element's atoms, are 3.72 for In, 4.74 for Sn, 6.83 for Mo and −2.55 for O. A line's dipole needn't follow from the mean Born charges, since their principal values run from 5.18 to 8.24 for Mo and from −5.11 to −1.34 for O."]}, "run_times": {"this_property": ["r²SCAN+U finite-difference Γ-point phonons with their ground state (18 atoms, 64 k-points, spin-polarised): 3.9 min on 16 vCPUs (AMD EPYC).", "r²SCAN+U single point with Berry-phase polarisation, 7 runs (18 atoms, 108 k-points, spin-polarised): 34 to 48 s each on 4 vCPUs (AMD EPYC), summing to 5.0 min.", "r²SCAN+U single point with Berry-phase polarisation, 15 runs (18 atoms, 108 k-points, spin-polarised): 13 to 26 s each on 16 vCPUs (AMD EPYC), summing to 4.6 min.", "HSE06 single point (18 atoms, 18 k-points, spin-polarised): 1.8 min on 16 vCPUs (AMD EPYC).", "HSE06 DFPT permittivity and Born charges with their ground state (18 atoms, 18 k-points, further k-points of its own for the field's response, spin-polarised): 8.7 min on 16 vCPUs (AMD EPYC).", "Together these used 5.4 vCPU-hours."]}}